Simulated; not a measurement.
{"formula": "Li2MnNpCl8", "space_group": "P2/m", "property": "band gap", "method": {"name": "HSE06, without phonons or spin–orbit coupling", "program": "dft", "known_error": "We have no test on such magnets, and in our tests on four magnetic dioxides of actinides HSE06 missed the measured gap by 0.3 eV on average."}, "notes": ["Whether the gap is direct is judged in the zone of the magnetic cell, which is twice as large as the crystal's primitive cell and folds its bands.", "Excitations within a partly filled d shell can absorb light far below this gap.", "Spin–orbit coupling, which is left out, splits a partly filled f shell, and may change this gap markedly.", "The remaining notes are on the crystal's structure and ground state.", "A partly filled 5f shell has several states in r²SCAN, and a calculation can end in one that is up to 0.1 eV per atom above the lowest, with another gap and another ranking of the magnetic orders.", "The ground state's moments on neptunium are the spins alone, without the orbital moments that spin–orbit coupling brings. The real moments on neptunium, and their order, may be quite different, or they may vanish.", "r²SCAN puts the filled 5f levels of neptunium too high and the empty ones too low, so the real gap may be much wider than r²SCAN's, as it was by 1.5 to 2 eV in our tests of three dioxides.", "r²SCAN+U+rVV10 can choose the wrong magnetic order, or give one to a crystal that really has none."], "values": {"band_gap_eV": 2.61, "gap_type": "direct", "least_direct_gap_eV": 2.61, "band_gap_with_spin_orbit_eV": null, "sizes_of_the_largest_moments_within_atomic_spheres_μB": {"Mn": 4.45, "Np": 2.85}}, "structure": {"cell": {"a": 5.921, "b": 7.659, "c": 6.183, "beta": 93.59}, "sites": [["Li", "2i", 0, 0.2213, 0], ["Mn", "1g", 0.5, 0, 0.5], ["Np", "1h", 0.5, 0.5, 0.5], ["Cl", "2m", 0.2343, 0, 0.1805], ["Cl", "2n", 0.2238, 0.5, 0.1609], ["Cl", "4o", 0.2668, 0.2485, 0.669]], "relaxed_in": "r²SCAN+U+rVV10 (U = 1.7 eV on Mn)", "starting_structure": "a calculated one from the Alexandria database"}, "ground_state": {"method": "r²SCAN+U+rVV10", "program": "dft", "energy_above_hull_meV_per_atom": 31, "band_gap_eV": 1.49, "band_gap_with_spin_orbit_eV": 1.5, "magnetic_order": "antiferromagnetic"}, "notes_on_the_results": {"notes": ["HSE06 with spin–orbit coupling isn't set up here for magnets. The change that the coupling makes in r²SCAN+U+rVV10 would leave a gap of 2.62 eV, but what it does to this partly filled shell there needn't hold in HSE06.", "The remaining notes are on the crystal's structure and ground state.", "The crystal's relaxation began in space group P-1 with 12 atoms in the primitive cell, and ended within 0.03 Å of the higher symmetry of space group P2/m."]}, "run_times": {"this_property": ["HSE06 single point with band energies, 2 runs (24 atoms, 18 k-points, bands at 8 k-points, spin-polarised): 9.8 to 10 min each on 32 vCPUs (Intel Xeon).", "PBEsol+U single point, 2 runs (24 atoms, 4 k-points, spin-polarised): 32 s to 3.7 min each on 4 vCPUs (Intel Xeon).", "PBEsol+U search for the lowest filling of the orbitals (24 atoms, 4 k-points, spin-polarised, light settings): 1.9 min on 4 vCPUs (Intel Xeon).", "Together these used 11 vCPU-hours."]}}